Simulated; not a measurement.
{"formula": "GeRuTe", "space_group": "P2_1/c", "property": "lattice thermal conductivity", "of": {"temperature_K": 300}, "method": {"name": "the phonons' Boltzmann equation with three-phonon, four-phonon and isotope scattering, and wave-like tunnelling between branches, on forces from r²SCAN", "program": "The DFT code, phono3py 4.13 and FourPhonon 1.3, with our own scripts for the force constants", "known_error": "In our test of r²SCAN near 300 K on 44 crystals that are bonded in three dimensions, it lay typically 13% above single crystals' measured values and 50% above polycrystals', and one in ten was off by a factor of 2."}, "notes": ["The conductivity is a mean over directions, for the perfect lattice as it is at 0 K, whether or not that survives to this temperature.", "The force constants were fitted to the forces in 118 randomly displaced supercells, with Born charges found by perturbation theory with r²SCAN.", "The strongest bonds set the cubic forces' share, which says little of a loosely held atom.", "The carriers' medians are weighted by the heat that each mode carries, and that of the free path needn't be the product of the other two. These medians follow whichever modes still carry the heat, so more scattering can raise them.", "Branches are counted from the lowest at each wavevector.", "The phonons' mesh has 729 wavevectors, and a listed mode's share of the heat is that of all its equivalent wavevectors together. The modes nearest Γ also stand for the longer waves that the mesh misses, so their shares, and those of the lowest frequencies, depend on the mesh.", "Tunnelling between branches is in the conductivity, and is left out of the shares of the heat and of the medians.", "The grains' walls are taken to scatter every phonon. The values by axis within one grain include tunnelling.", "The crystal is taken as perfectly ordered, and any mixing of its elements on one kind of site, as in a solid solution, would usually lower the conductivity, and greatly if their masses differ widely.", "Wavevectors q are in the reciprocal axes of the conventional cell.", "The values leave out spin–orbit coupling."], "caution": "The crystal's structure or ground state is in some doubt; see the notes after the results.", "values": {"conductivity_W_per_m_K": 14, "conductivity_by_axis_W_per_m_K": {"a": 11, "b": 15, "c": 13}, "principal_conductivities_W_per_m_K": [11, 14, 15], "isotopically_pure_conductivity_W_per_m_K": 15, "conductivity_in_100_nm_grains_W_per_m_K": 7.9, "conductivity_by_axis_within_one_100_nm_grain_W_per_m_K": {"a": 6.5, "b": 9.3, "c": 7.5}, "frequency_below_which_heat_is_carried_in_100_nm_grains_cm-1": {"50%": 90, "90%": 168}, "percent_of_heat_by_the_lowest_three_branches_in_100_nm_grains": 51, "lattice_thermal_diffusivity_mm2_per_s": 6.7, "isochoric_heat_capacity_MJ_per_m3_K": 2.01, "heat_carriers": {"median_free_path_nm": 61, "median_speed_km_per_s": 2.7, "median_lifetime_ps": 20, "percent_of_heat_capacity_that_carries_half_the_heat": 1.9}, "frequency_below_which_heat_is_carried_cm-1": {"50%": 71, "90%": 148}, "percent_of_heat_by_frequency_cm-1": {"0 to 20": 4, "20 to 40": 18, "40 to 60": 17, "60 to 80": 19, "80 to 100": 15, "100 to 120": 9, "120 to 140": 7, "140 to 160": 4, "160 to 180": 3, "over 180": 5}, "percent_of_heat_by_branch": {"1": 28, "2": 20, "3": 18, "4": 4, "5": 7, "6": 3, "7 to 36": 20}, "modes_that_carry_the_most_heat": [{"branch": 1, "at": "q = (0, 1/9, 0)", "equivalent_wavevectors": 2, "frequency_cm-1": 15, "speed_km_per_s": 2.7, "lifetime_ps": 430, "percent_of_heat": 1.9}, {"branch": 3, "at": "q = (0, 0, 1/9)", "equivalent_wavevectors": 2, "frequency_cm-1": 34, "speed_km_per_s": 5.2, "lifetime_ps": 85, "percent_of_heat": 1.5}, {"branch": 3, "at": "q = (0, 1/9, 0)", "equivalent_wavevectors": 2, "frequency_cm-1": 33, "speed_km_per_s": 5.8, "lifetime_ps": 67, "percent_of_heat": 1.4}, {"branch": 3, "at": "q = (1/9, 1/9, 0)", "equivalent_wavevectors": 4, "frequency_cm-1": 46, "speed_km_per_s": 5.3, "lifetime_ps": 43, "percent_of_heat": 1.4}, {"branch": 2, "at": "q = (0, 1/9, 1/9)", "equivalent_wavevectors": 4, "frequency_cm-1": 28, "speed_km_per_s": 3.1, "lifetime_ps": 120, "percent_of_heat": 1.4}, {"branch": 3, "at": "q = (1/9, 0, 0)", "equivalent_wavevectors": 2, "frequency_cm-1": 36, "speed_km_per_s": 5.3, "lifetime_ps": 63, "percent_of_heat": 1.2}, {"branch": 3, "at": "q = (1/9, 0, −1/9)", "equivalent_wavevectors": 2, "frequency_cm-1": 36, "speed_km_per_s": 5.3, "lifetime_ps": 64, "percent_of_heat": 1.2}, {"branch": 3, "at": "q = (1/9, 1/9, −1/9)", "equivalent_wavevectors": 4, "frequency_cm-1": 46, "speed_km_per_s": 5.2, "lifetime_ps": 37, "percent_of_heat": 1.1}], "heat_capacity_weighted_anharmonic_linewidth_percent_of_frequency": 0.39, "cubic_forces_at_classical_thermal_displacements_percent_of_harmonic": 13, "four_phonon_percent_of_heat_carrying_phonons_scattering": 3, "tunnelling_percent_of_conductivity": 1}, "structure": {"cell": {"a": 6.218, "b": 6.501, "c": 6.538, "beta": 118.25}, "sites": [["Ge", "4e", 0.148, 0.1611, 0.2948], ["Ru", "4e", 0.2465, 0.0013, 0.9922], ["Te", "4e", 0.3361, 0.6213, 0.1601]], "relaxed_in": "r²SCAN", "starting_structure": "a calculated one from the Alexandria database"}, "ground_state": {"method": "r²SCAN", "program": "dft", "energy_above_hull_meV_per_atom": 71, "magnetic_order": "none"}, "notes_on_the_results": {"notes": ["The direction of the lowest principal value lies 9° from a.", "The conductivity would be 4% higher without four-phonon scattering, and 1% lower in the relaxation-time approximation.", "Our own correction for the longest sound waves, which phono3py's mesh samples poorly, gives 10% of the conductivity.", "By the fitted force constants, the lowest optical mode at Γ is 73 cm⁻¹, with 53% of its kinetic energy on Te, 26% on Ge and 21% on Ru; and the lowest mode of the waves that double the cell, at q = (0, 1/2, 0), is 67 cm⁻¹, moving the atoms mostly along a, with 50% of its kinetic energy on Te, 25% on Ge and 25% on Ru. A mode can be low because its atoms are heavy, so these shares needn't show which atom is held most loosely.", "A separate calculation of its harmonic spectrum, by frozen waves, found no imaginary mode at its own wavevectors.", "The remaining notes are on the crystal's structure and ground state.", "In r²SCAN, a gap as narrow as this crystal's is often half the real one, or less."]}, "run_times": {"this_property": ["Drawing of randomly displaced supercells: 2 s on 4 vCPUs (AMD EPYC).", "r²SCAN single point, 104 runs: from 8 s (48 atoms, 2×2×2 k-mesh) to 76 s (60 atoms, 18 k-points) on 16 vCPUs, summing to 47 min.", "r²SCAN single point, 18 runs (36 atoms): from 32 s (2×2×2 k-mesh) to 66 s (9 k-points) on 4 vCPUs (Intel Xeon), summing to 14 min.", "r²SCAN DFPT permittivity and Born charges with their ground state (12 atoms, 180 k-points, further k-points of its own for the field's response): 3.0 min on 16 vCPUs (Intel Xeon).", "phono3py and FourPhonon, phonon Boltzmann transport with three-phonon scattering and randomly sampled four-phonon processes, after a fit of force constants to given forces (12 atoms, 729 three-phonon q-points): 7.1 min on 16 vCPUs (AMD EPYC).", "Together these used 16 vCPU-hours."]}}